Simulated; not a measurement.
{"formula": "RbPrS2", "space_group": "R-3m", "property": "band gap under pressure", "method": {"name": "r²SCAN+rVV10, from cells of slightly less and more volume with the shape and atoms relaxed, at 0 K", "program": "our DFT code", "known_error": "In our tests of r²SCAN on nine mostly stiff crystals without moments, the gap's dE/d ln V was on average 1.0 eV from the measured one and its dE/dP 7 meV per GPa, though a soft crystal's error per GPa can be many times that; none of those tests used our PAW files with 4f in the core."}, "notes": ["With 4f held in the core, the band edges are those of the other electrons, and the real crystal may have a 4f level between them.", "The remaining notes are on the crystal's structure and ground state.", "Pr is calculated as trivalent, with its 4f electrons held in the core, so their moment and levels are left out. Its PAW file is pslibrary's, regenerated with an added f projector that was set by agreement with VASP.", "The gap in r²SCAN+rVV10 is usually too narrow, but the 4f levels that are left out, above all Pr's and Tb's, can really lie inside a wide gap, and make the real one narrower still."], "structure": {"cell": {"a": 4.229, "c": 22.899}, "sites": [["Rb", "3a", 0, 0, 0], ["Pr", "3b", 0, 0, 0.5], ["S", "6c", 0, 0, 0.2339]], "relaxed_in": "r²SCAN+rVV10", "starting_structure": "a measured one from the Crystallography Open Database"}, "values": {"gap_slope_with_pressure_meV_per_GPa": -41.6, "gap_slope_with_log_volume_eV": 1.82, "least_direct_gap_slope_with_log_volume_eV": 2.19, "hydrostatic_bulk_modulus_GPa": 43.8}, "ground_state": {"method": "r²SCAN+rVV10", "program": "our DFT code", "energy_above_hull_meV_per_atom": 0, "band_gap_eV": 2.53, "magnetic_order_without_4f_moments": "none"}, "notes_on_the_results": {"notes": ["With 2% less and more volume (steps of 0.02 in ln V), and the shape and atoms relaxed, the pressure changes by +0.92 and −0.84 GPa, which is a bulk modulus of 43.8 GPa. Each 1% of volume changes a by 0.30% and c by 0.40%.", "The r²SCAN+rVV10 gap changes by −38 meV when squeezed and by +35 meV when stretched, so dE/d ln V is 1.82 eV and dE/dP is −41.6 meV per GPa.", "The least direct gap changes by −45 meV when squeezed and by +42 meV when stretched, so its dE/d ln V is 2.19 eV and its dE/dP is −50.1 meV per GPa."]}, "run_times": {"this_property": ["Our DFT code, r²SCAN+rVV10 relaxation in a fixed cell, 5 runs (4 atoms, 392 k-points): from 10 s (1 step) to 18 s (3 steps) on 4 vCPUs (AMD EPYC), summing to 67 s.", "Our DFT code, r²SCAN+rVV10 single point with band energies, 3 runs (4 atoms, bands at 39 k-points): from 7 s (100 k-points) to 7 s (81 k-points) on 4 vCPUs (AMD EPYC), summing to 21 s.", "Together these used 5.9 vCPU-minutes."]}}